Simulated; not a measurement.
{"formula": "Hf2PSe2", "space_group": "R-3m", "property": "phonon-limited electrical resistivity", "method": {"name": "Harmonic phonons and their coupling to the electrons by linear response in PBEsol, with spin–orbit coupling, and then the Boltzmann equation, whose result our own script scales to the converged plasma energy", "program": "dft", "known_error": "In our tests on 16 heavy metals it gave 0.6 to 1.3 times the measured resistivities, and typically 0.85 times."}, "notes": ["The mesh of phonons stands for a supercell 12 Å wide. The electrons' smearing of 0.4 eV, with which the phonons were calculated, can hide a weak charge-density wave. For the sums over the Fermi surface, the phonons and their coupling were interpolated onto a much denser mesh.", "The resistivity that is given without an axis is the inverse of the conductivity's mean over directions, the mean free path is a mean too, and the plasma energy a root mean square.", "The wire is a square one along the best of three directions at right angles, whose walls scatter every electron diffusely. Wires in other directions may differ: in our two tests on cubic metals, they gave up to 7% more in NiAl, and about twice as much in ReO₃.", "In our tests on 19 superconductors, which were without spin–orbit coupling, λ in PBEsol missed the value inferred from experiment by a factor of 1.4 on average.", "It's in PBEsol since we don't run r²SCAN's linear response with spin–orbit coupling."], "caution": "Some of these results are doubtful; see the notes after them.", "structure": {"cell": {"a": 3.698, "c": 27.725}, "sites": [["Hf", "6c", 0, 0, 0.3875], ["P", "3a", 0, 0, 0], ["Se", "6c", 0, 0, 0.2217]], "relaxed_in": "r²SCAN+rVV10", "starting_structure": "a calculated one from the Alexandria database"}, "values": {"resistivity_300K_microohm_cm": 39, "resistivity_by_axis_300K_microohm_cm": {"a": 28, "c": 170}, "resistivity_rise_300K_percent_per_K": 0.36, "resistivity_77K_microohm_cm": 7.1, "resistivity_of_8nm_wire_along_best_of_three_axes_300K_microohm_cm": 43, "current_weighted_mean_free_path_300K_nm": 5.9, "drude_lifetime_300K_fs": 8.2, "electronic_thermal_conductivity_by_wiedemann_franz_300K_W_per_m_K": 19, "plasma_energy_eV": 3.9, "plasma_energy_by_axis_eV": {"a": 4.7, "c": 1.7}, "root_mean_square_fermi_speed_1e6_m_per_s": 0.69, "states_of_both_spins_at_fermi_level_per_eV_per_atom": 0.26, "electron_phonon_coupling_lambda": 0.39, "transport_electron_phonon_coupling": 0.53, "phonon_energy_below_which_half_of_the_transport_coupling_lies_meV": 11, "phonon_energy_below_which_half_of_the_resistivity_at_77K_lies_meV": 11}, "ground_state": {"method": "r²SCAN+rVV10", "program": "dft", "energy_above_hull_meV_per_atom": 14, "magnetic_order": "none"}, "notes_on_the_results": {"notes": ["The values aren't for the structure given, but for the one to which it relaxes again in PBEsol without dispersion forces or spin–orbit coupling, where its volume is 2.4% smaller.", "In μΩ cm, the resistivity is 1207 times the transport coupling, λ_tr, over the square of the plasma energy in eV, times 0.96 for how fully 300 K excites the phonons, and times 0.97 for the rest: the current favours the states that scatter least, and the bands change within kT of the Fermi level. The rise with temperature and the value at 77 K are by Ziman's formula, which at 77 K lay 10 to 80% above the full Boltzmann equation in our tests.", "The mean free path isn't scaled to the converged plasma energy, and its convergence with the mesh for the Fermi surface wasn't checked. With an eighth of the points on the mesh for the Fermi surface, the resistivity comes out 2% lower, and changes by up to 2% along single directions, and the wire's differs by 1%. The full mesh's density of states is within 3% of the converged one. The phonons' own mesh wasn't refined. At q = (0, 0, 1.5) and q = (0.5, 0, 0.5) in the reciprocal axes of the cell that is given, where a distortion would double the primitive cell, the phonons are merely interpolated, so an instability there could be missed."]}, "run_times": {"this_property": ["PBEsol single point (5 atoms, 100 k-points): 7 s on 4 vCPUs (Intel Xeon).", "PBEsol relaxation, 2 runs (5 atoms): 20 s (432 k-points, 7 steps) and 37 s (1,024 k-points, 6 steps) on 4 vCPUs (Intel Xeon).", "PBEsol+SOC DFPT electron–phonon coupling with its ground state, Boltzmann resistivity and Eliashberg equations (5 atoms, 432 k-points, 16-point q-mesh, 8,192-point fine k- and q-mesh): 52 min on 60 vCPUs (Intel Xeon).", "Together these used 52 vCPU-hours."]}}